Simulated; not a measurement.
{"formula": "K2Cd(CN)4", "space_group": "Fd-3m", "property": "relaxed structure and ground state", "method": {"name": "r²SCAN+D4", "program": "dft", "in_general": "The crystal is relaxed with density functional theory in a plane-wave PAW code, using r²SCAN+D4, with spin. That is r²SCAN, a meta-GGA functional, with the D4 correction for dispersion forces. DFT starts from a learned potential's guess (PET-MAD or PET-OMat) where that lies near the starting structure, and from the starting structure too where the guess goes far. A few collinear magnetic orders are tried wherever a moment survives, and the relaxation keeps the starting symmetry unless such an order lowers it. All this is at 0 K, for perfectly ordered crystals, without zero-point energy, spin–orbit coupling or a Hubbard U. D4 adds an attraction between pairs of atoms, whose strength goes by their elements, their numbers of neighbours and their estimated charges, and a term for triples. For many elements the pairs' strength can change abruptly with the number of neighbours, which put steps of up to 40 meV per atom in the energies of their measured crystals as we scaled the cells. Such steps turned up with Be, Na, Mg, K, Ca, Cr, Mn, Fe, Co, Ni, Rb, Sr, Tc, Ru, Pd, In, Sn, Cs, Ba, Eu, Re, Os, Tl and Pb, though seldom with some of them. Smaller ones, of up to about 7 meV per atom, also turned up with some of the other elements, most often Mo and W."}, "notes": ["The dispersion term of r²SCAN+D4 can change abruptly with an atom's number of neighbours. As we scaled measured crystals' cells, this put steps of up to 12 meV per atom in the energies of some with K. We didn't check this crystal or its elements' references for such a step. One could make its cell and energy wrong."], "structure": {"origin_choice": 2, "cell": {"a": 12.822}, "sites": [["K", "16c", 0, 0, 0], ["Cd", "8b", 0.375, 0.375, 0.375], ["C", "32e", 0.2756, 0.2756, 0.2756], ["N", "32e", 0.2233, 0.2233, 0.2233]], "relaxed_in": "r²SCAN+D4", "starting_structure": "a calculated one from the Materials Project", "before_relaxation": {"space_group": "Fd-3m", "origin_choice": 2, "cell": {"a": 13.063}, "sites": [["K", "16c", 0, 0, 0], ["Cd", "8b", 0.375, 0.375, 0.375], ["C", "32e", 0.2767, 0.2767, 0.2767], ["N", "32e", 0.2249, 0.2249, 0.2249]]}}, "values": {"volume_Å3_per_atom": 23.95, "density_g_per_cm3": 1.86, "formation_energy_eV_per_atom": -0.114, "band_gap_eV": 6.49, "least_direct_gap_eV": 6.57, "magnetic_order": "none"}, "notes_on_the_results": {"notes": ["Relaxed K₂Cd(CN)₄: space group Fd-3m, 22 atoms in the primitive cell, 23.95 Å³ per atom, 1.86 g/cm³", "Neighbours: K has 6 N at 2.90 Å [KN₆ octahedron, angles 76 to 104°]. Cd has 4 C at 2.21 Å [CdC₄ tetrahedron]. C has 1 N at 1.16 Å and 1 Cd at 2.21 Å (N–C–Cd 180°). N has 1 C at 1.16 Å and 3 K at 2.90 Å.", "Formation energy: −0.114 eV per atom, from bcc K (space group Im-3m), hcp Cd (space group P6_3/mmc), graphite (space group P6_3/mmc) and N₂ molecules.", "Magnetism: no moments survive from a start with parallel spins.", "Band gap (r²SCAN+D4): 6.49 eV, indirect, from X to Γ. The least direct gap is 6.57 eV, at X."]}, "run_times": {"this_calculation": ["The learned potential PET-MAD, first guess at the structure, which DFT may not use (22 atoms): 13 s on 4 vCPUs (AMD EPYC).", "r²SCAN+D4 single point, 2 runs (22 atoms): 37 s (4×4×4 k-mesh) and 41 s (16 k-points, spin-polarised) on 4 vCPUs (Intel Xeon).", "r²SCAN+D4 relaxation (22 atoms, 16 k-points, 5 steps): 45 s on 4 vCPUs (Intel Xeon).", "r²SCAN+D4 single point with band energies (22 atoms, 16 k-points, bands at 22 k-points): 10 s on 16 vCPUs (Intel Xeon).", "r²SCAN+D4 single point with band energies, 2 runs (22 atoms, 16 k-points): 20 s (bands at 6 k-points) and 46 s (bands at 18 k-points) on 4 vCPUs (Intel Xeon).", "Together these used 16 vCPU-minutes."]}}